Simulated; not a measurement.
{"formula": "CsAuSeS2", "space_group": "C2/c", "property": "Bader charges", "method": {"name": "r²SCAN+rVV10, with Bader's analysis of the density", "program": "our DFT code", "known_error": "In our tests on over 100 crystals, our DFT code's and VASP's mean charges of an element differed by 0.01 e in the median, and by about 0.3 e at most, in perchlorates, where our DFT code's match a calculation with all the electrons."}, "notes": ["A Bader charge is not an oxidation state: in a salt it's usually smaller, and in an alloy it also counts how the atoms share the space.", "Our own script averages the atoms' charges, and gives any maximum of the density on a bond between two like atoms of a non-metal or metalloid to those atoms.", "The values leave out spin–orbit coupling.", "The remaining notes are on the crystal's structure and ground state.", "The gap in r²SCAN+rVV10 is typically 20 to 30% too narrow, by our tests."], "values": {"mean_charges_e": {"Cs": 0.83, "Au": 0.05, "Se": 0.07, "S": -0.47}, "mean_basin_volumes_Å3": {"Cs": 36.1, "Au": 28.6, "Se": 28.0, "S": 26.2}}, "structure": {"cell": {"a": 6.321, "b": 13.432, "c": 7.375, "beta": 111.91}, "sites": [["Cs", "4e", 0, 0.1401, 0.25], ["Au", "4e", 0, 0.4181, 0.25], ["Se", "4e", 0, 0.8049, 0.25], ["S", "8f", 0.2222, 0.4077, 0.0655]], "relaxed_in": "r²SCAN+rVV10", "starting_structure": "a calculated one, made by putting other elements into a structure from the Materials Project or the Crystallography Open Database and relaxing it with the learned potential PET-OMat"}, "ground_state": {"method": "r²SCAN+rVV10", "program": "our DFT code", "energy_above_hull_meV_per_atom": 7, "magnetic_order": "none"}, "run_times": {"this_property": ["Our DFT code, r²SCAN+rVV10 single point with Bader charges (10 atoms, 180 k-points): 16 s on 16 vCPUs (Intel Xeon)."]}}